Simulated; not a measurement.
{"formula": "Ba5V3O12Cl", "space_group": "P6_3/m", "property": "phonon spectrum", "method": {"name": "harmonic phonons by finite displacements in r²SCAN", "program": "The DFT code for the forces and phonopy 4.13 for the interpolation, with our own scripts for the force constants and sums", "known_error": "In our tests of r²SCAN on insulators without moments, the highest optical frequency at Γ, without any longitudinal shift, was typically 1.3% from the measured one (91 crystals) and the entropy at 298 K 1.2% (62), with nine in ten within about 6 and 4%, but one soft polar mode was 30% too low."}, "notes": ["The force constants are from frozen waves at 4 distinct wavevectors, on a superlattice that is at least 15 Å across.", "The LO–TO splitting is from Born charges and ε∞ found by perturbation theory with r²SCAN.", "The optical frequencies at Γ are without the shift of the longitudinal modes.", "The sums over the modes are given whether or not the crystal survives to each temperature, and leave out anharmonicity and thermal expansion.", "An instability between the calculated wavevectors could be missed, as could a weak one to a uniform strain.", "The Debye temperature is that of a Debye spectrum with the same mean frequency, and can lie far from the usual one, which rests on the sound waves.", "The dispersion's lines are in the reciprocal axes of the conventional cell, and run from Γ up to the wave that doubles the primitive cell. A point with * is interpolated, which is least sure for the lowest branches, and can make a real mode imaginary. At ζ = 0 the longitudinal modes have their shift for that direction. Only the lowest and the highest modes are listed, and … stands for the rest.", "The remaining notes are on the crystal's structure and ground state.", "In our tests on thirteen oxides of pentavalent V, the gap in r²SCAN was from 13% narrower than the measured one to 30% wider, and more often wider."], "structure": {"cell": {"a": 10.58, "c": 7.756}, "sites": [["Ba", "4f", "1/3", "2/3", 0.0013], ["Ba", "6h", 0.0101, 0.257, 0.25], ["V", "6h", 0.4058, 0.3706, 0.25], ["O", "6h", 0.1518, 0.6722, 0.25], ["O", "6h", 0.5306, 0.1239, 0.25], ["O", "12i", 0.0964, 0.3558, 0.5742], ["Cl", "2b", 0, 0, 0]], "relaxed_in": "r²SCAN", "starting_structure": "a measured one from the Crystallography Open Database"}, "values": {"has_imaginary_modes": false, "highest_frequency_cm-1": 893, "optical_frequencies_at_gamma_cm-1": [60, 60, 61, 61, 62, 62, 69, 69, 71, 74, 74, 76, 76, 77, 77, 78, 78, 80, 92, 94, 96, 99, 102, 102, 110, 114, 114, 120, 120, 121, 123, 123, 124, 124, 124, 129, 129, 138, 143, 143, 143, 147, 147, 147, 149, 149, 151, 151, 162, 163, 163, 166, 166, 169, 170, 176, 176, 186, 189, 191, 191, 201, 201, 202, 202, 202, 203, 208, 208, 327, 332, 332, 332, 335, 335, 345, 345, 348, 348, 351, 361, 362, 362, 375, 375, 377, 377, 379, 382, 382, 383, 391, 394, 394, 396, 407, 417, 417, 423, 787, 787, 797, 797, 806, 807, 813, 816, 816, 821, 821, 822, 822, 822, 839, 845, 845, 855, 861, 861, 861, 863, 863, 884], "highest_longitudinal_frequency_at_gamma_cm-1": 893, "frequencies_at_zone_boundary_cm-1": {"M": [39, 41, 43, 45, 59, 60, 65, 66, 67, 69, 70, 72, 73, 73, 74, 76, 77, 79, 81, 82, 85, 86, 89, 94, 94, 96, 99, 102, 113, 114, 115, 115, 118, 122, 123, 124, 125, 126, 127, 135, 138, 143, 146, 146, 146, 148, 152, 153, 155, 155, 157, 162, 162, 162, 165, 169, 173, 174, 178, 185, 193, 193, 196, 196, 198, 199, 201, 202, 206, 207, 213, 216, 329, 330, 334, 336, 338, 340, 344, 346, 347, 347, 348, 357, 361, 362, 365, 373, 375, 379, 381, 383, 386, 389, 391, 394, 394, 396, 399, 418, 421, 424, 787, 797, 801, 802, 804, 805, 814, 814, 816, 819, 825, 828, 831, 833, 839, 849, 852, 855, 859, 861, 861, 876, 879, 891], "A": [49, 49, 49, 49, 66, 66, 66, 66, 76, 76, 76, 76, 76, 76, 83, 83, 83, 83, 86, 86, 89, 89, 102, 102, 104, 104, 104, 104, 111, 111, 114, 114, 114, 114, 122, 122, 130, 130, 134, 134, 134, 134, 144, 144, 144, 144, 149, 149, 149, 149, 149, 149, 160, 160, 167, 167, 167, 167, 184, 184, 195, 195, 195, 195, 199, 199, 206, 206, 213, 213, 213, 213, 335, 335, 335, 335, 341, 341, 348, 348, 348, 348, 356, 356, 369, 369, 369, 369, 376, 376, 376, 376, 378, 378, 397, 397, 399, 399, 399, 399, 412, 412, 790, 790, 790, 790, 804, 804, 812, 812, 812, 812, 842, 842, 848, 848, 848, 848, 852, 852, 861, 861, 861, 861, 881, 881], "L": [53, 53, 55, 55, 59, 59, 64, 64, 69, 69, 74, 74, 77, 77, 80, 80, 83, 83, 84, 84, 88, 88, 97, 97, 106, 106, 111, 111, 116, 116, 117, 117, 119, 119, 123, 123, 124, 124, 132, 132, 136, 136, 141, 141, 145, 145, 147, 147, 152, 152, 158, 158, 160, 160, 163, 163, 170, 170, 179, 179, 190, 190, 194, 194, 197, 197, 211, 211, 212, 212, 216, 216, 333, 333, 340, 340, 343, 343, 344, 344, 346, 346, 349, 349, 368, 368, 372, 372, 373, 373, 378, 378, 386, 386, 394, 394, 400, 400, 404, 404, 408, 408, 789, 789, 796, 796, 804, 804, 813, 813, 814, 814, 823, 823, 849, 849, 851, 851, 856, 856, 860, 860, 865, 865, 881, 881]}, "dispersion_cm-1": {"(ζ, 0, 0)": {"ζ = 0": [0, 0, 0, 60, 60, 61, 62, 62, 62, 69, 69, 71, 74, 74, 76, 76, 77, 77, 78, 78, 80, 92, 94, "…", 861, 861, 861, 863, 884, 893], "ζ = 1/4*": [22, 22, 39, 55, 58, 59, 61, 64, 66, 67, 67, 68, 74, 75, 76, "…", 861, 861, 869, 884, 892], "ζ = 1/2": [39, 41, 43, 45, 59, 60, 65, 66, 67, 69, 70, 72, 73, 73, 74, "…", 861, 861, 876, 879, 891]}, "(ζ, ζ, 0)": {"ζ = 0": [0, 0, 0, 60, 60, 61, 62, 62, 62, 69, 69, 71, 74, 74, 76, 76, 77, 77, 78, 78, 80, 92, 94, "…", 861, 861, 861, 863, 884, 893], "ζ = 1/3*": [47, 47, 47, 47, 47, 53, 64, 67, 67, 69, 73, 73, 73, 76, 76, 77, 78, 78, 80, 82, 82, 87, "…", 854, 860, 860, 861, 879, 879, 888], "ζ = 1/2": [39, 41, 43, 45, 59, 60, 65, 66, 67, 69, 70, 72, 73, 73, 74, "…", 861, 861, 876, 879, 891]}, "(0, 0, ζ)": {"ζ = 0": [0, 0, 0, 60, 60, 61, 61, 62, 62, 69, 69, 71, 74, 74, 76, 76, 77, 77, 78, 78, 80, 92, 94, 96, "…", 861, 861, 861, 863, 863, 884, 890], "ζ = 1/4*": [26, 26, 53, 60, 60, 61, 61, 67, 67, 68, 68, 72, 76, 78, 78, 79, 79, 83, 83, 84, 85, 91, 98, "…", 858, 860, 860, 864, 864, 879, 888], "ζ = 1/2": [49, 49, 49, 49, 66, 66, 66, 66, 76, 76, 76, 76, 76, 76, 83, 83, 83, 83, 86, 86, 89, 89, 102, 102, 104, 104, 104, 104, 111, 111, 114, 114, 114, 114, 122, 122, 130, 130, 134, 134, 134, 134, 144, 144, 144, 144, "…", 842, 842, 848, 848, 848, 848, 852, 852, 861, 861, 861, 861, 881, 881]}}, "density_of_states": {"bin_width_cm-1": 50, "percent_of_modes": [2, 18, 17, 15, 5, 0, 9, 12, 3, 0, 0, 0, 0, 0, 0, 3, 9, 7]}, "mean_frequency_cm-1": 319, "mean_frequency_by_element_cm-1": {"Ba": 98, "V": 423, "O": 401, "Cl": 141}, "debye_temperature_of_the_mean_frequency_K": 612, "widest_gap_cm-1": 363, "branch_groups": [{"branches": 72, "range_cm-1": [0, 227], "kinetic_energy_percent": {"Ba": 41, "O": 39, "V": 12}}, {"branches": 30, "range_cm-1": [327, 424], "kinetic_energy_percent": {"O": 88, "V": 11}}, {"branches": 24, "range_cm-1": [787, 893], "kinetic_energy_percent": {"O": 74, "V": 26}}], "zero_point_energy_meV_per_atom": 59.4, "vibrational_free_energy_meV_per_atom": {"50 K": 59, "100 K": 56, "200 K": 41, "298 K": 18, "600 K": -91, "1000 K": -290}, "vibrational_entropy_J_per_K_mol_atoms": {"50 K": 3.1, "100 K": 9.1, "200 K": 19.0, "298 K": 26.4, "600 K": 41.5, "1000 K": 53.7}, "isochoric_heat_capacity_J_per_K_mol_atoms": {"50 K": 5.9, "100 K": 11.6, "200 K": 17.0, "298 K": 19.8, "600 K": 23.1, "1000 K": 24.2}, "isochoric_specific_heat_at_298_K_J_per_g_K": 0.389, "mean_on_site_force_constant_N_per_m": {"Ba": 94, "V": 823, "O": 219, "Cl": 45}, "rms_displacement_along_one_axis_at_298_K_Å": {"Ba": 0.096, "V": 0.083, "O": 0.119, "Cl": 0.121}, "rms_displacement_along_one_axis_at_0_K_Å": {"Ba": 0.039, "V": 0.04, "O": 0.066, "Cl": 0.061}, "rms_displacement_by_axis_at_298_K_Å": {"Ba": {"c": 0.087, "perpendicular to c": 0.1}, "V": {"c": 0.082, "perpendicular to c": 0.083}, "O": {"c": 0.113, "perpendicular to c": 0.122}, "Cl": {"c": 0.128, "perpendicular to c": 0.117}}}, "ground_state": {"method": "r²SCAN", "program": "dft", "energy_above_hull_meV_per_atom": 0, "magnetic_order": "none"}, "notes_on_the_results": {"notes": ["The zone's boundary is listed only where a wave doubles the cell. The softest mode there has 69% of its kinetic energy on Ba, 18% on O and 13% on V, and moves the atoms mostly perpendicular to c."]}, "run_times": {"this_property": ["r²SCAN single point, 109 runs: from 18 s (42 atoms, 48 k-points) to 1.7 min (84 atoms, 24 k-points) on 16 vCPUs (AMD EPYC), summing to 2.1 h.", "r²SCAN DFPT permittivity and Born charges with their ground state (42 atoms, 3×3×3 k-mesh, further k-points of its own for the field's response): 24 s on 16 vCPUs (AMD EPYC).", "phonopy, phonon spectrum and thermal properties from given force constants (42 atoms): 8 s on 4 vCPUs (AMD EPYC).", "phonopy, phonon density of states from given force constants (42 atoms): 4 s on 4 vCPUs (AMD EPYC).", "phonopy, phonon dispersion from given force constants (42 atoms): 2 s on 4 vCPUs (AMD EPYC).", "Together these used 34 vCPU-hours."]}}